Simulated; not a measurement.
{"material": "amorphous Mg₂Y₂O₅ on Ge", "family": "amorphous insulators on silicon, germanium and other cubic channels", "design": {"channel": "Ge", "host": "Y", "guest": "Mg", "share": 0.5, "nitrogen": 0}, "what": "band alignment of amorphous Mg₂Y₂O₅ and Ge(001), as the mean of 10 stacks", "method": "A stack is periodic, with two abrupt interfaces on Ge(001), and has no native oxide, interlayer, hydrogen or fixed charge. The insulator has just enough extra anions to take the electrons of the faces' cut bonds. The insulator was melted and quenched between the faces by the learned potential PET-MAD, with every mass set to 25 u, under restraints that keep the channel whole, its back bonds free of anions, the anions apart and the film unpolarised. Then r²SCAN relaxed it for up to about eight steps at one k-point, with the channel's inner planes held, and lined up the two sides by the potentials at their atoms. The insulator's edges are medians over 6 cells of the glass alone, which PET-MAD quenched and r²SCAN relaxed. They are from PBE0 with 1/ε∞ of exact exchange, in one snapshot of PET-MAD's zero-point and 300 K vibrations. The channel's edges are HSE06's at r²SCAN's lattice, with the valence edge raised as spin–orbit coupling raises r²SCAN's. The code is our DFT code, but for the channel's lattice and spin–orbit shift and the glass's ε∞, which are VASP's. The optical permittivity is from r²SCAN in VASP.", "check_against_measurements": {"summary": "This method failed its check, against internal photoemission from one group on 12 channels and photoemission from seven groups on silicon. Between channels, a change in the insulator's conduction edge over the channel's valence edge was 0.68 eV off (root mean square), where 0.5 was allowed and predicting no change gives 0.70. A change of insulator was 0.69 eV off for electrons, against 0.64, and 0.87 for holes, against 0.92. Without silica, both were about twice as far off as predicting no change. Against internal photoemission, the conduction edges of insulators other than silica lay 0.5 eV too low on silicon, on average, and 0.5 eV too high on germanium. Barriers for holes were 0.7 eV too high on average, and Al₂O₃'s and HfO₂'s on silicon 0.9 to 2.3 eV too high. Nine of the alloy channels weren't compared, SiGe among them. The channel's gap, which the barrier for electrons subtracts, is unchecked, as are the density, the permittivity and the bonds.", "properties": {}}, "caveats": ["The potential feels no long-range field, and it sets where the ions near the interface end up, and so the interface's dipole. Melting eight pairs again in r²SCAN moved their mean barriers by up to 0.7 eV, and the standard errors leave that out.", "A stack has a gap if r²SCAN gives it over 0.3 eV at its one k-point. The others are averaged in, and the mean is unsound if they are the majority.", "By our own rule, a cell is partly crystallised if its cations' strongest Bragg peak is over half a perfect crystal's. Glassy ones have 0.15 to 0.4 of it, and some lie between.", "The hybrid's gaps of these glasses can miss those of real films by about 2 eV either way. Silica's is 9.9 eV against a measured 8.9 (Afanas'ev and Stesmans, 2000)."], "percent_of_stacks_with_a_gap": 90.0, "channel_gap_ev": 0.618, "values": {"electron_barrier_ev": 2.555, "hole_barrier_ev": 2.498, "insulator_gap_ev": 5.671, "density_g_cm3": 4.183, "optical_permittivity": 3.437}, "standard_errors_of_sampling": {"electron_barrier_ev": 0.124, "hole_barrier_ev": 0.105, "insulator_gap_ev": 0.101, "density_g_cm3": 0.026, "optical_permittivity": 0.015}, "standard_deviation_between_stacks_ev": 0.304, "with_the_glass_edges_from": {"r2scan": {"electron_barrier_ev": 2.003, "hole_barrier_ev": 1.271}, "hse06": {"electron_barrier_ev": 2.187, "hole_barrier_ev": 2.032}, "dielectric_dependent_pbe0_at_rest": {"electron_barrier_ev": 2.629, "hole_barrier_ev": 2.673}}, "partly_crystallised_but_counted_with_the_rest": {"stacks": "0 of 10", "cells_of_the_glass": "0 of 6"}, "definitions": "The barrier for holes is the channel's valence edge less the insulator's, and that for electrons is the insulator's conduction edge less the channel's. By our own rule, the glass's valence edge passes over one filled level for every 20 anions, which in oxides usually puts it 0.2 to 0.7 eV under the highest, and with nitrogen can put it further. Its conduction edge passes over up to as many empty levels that are spread over fewer than ten atoms.", "run_times": ["r²SCAN and HSE06 on the channel's crystal in our DFT code (8 atoms): 44 s on 16 vCPUs (Intel Xeon).", "melt, quench and vibrations of the glass with PET-MAD, 6 runs (108 atoms): 1,428 to 1,977 s each on 4 vCPUs (AMD EPYC).", "r²SCAN relaxation of the glass in our DFT code, 6 runs (108 atoms): 84 to 479 s each on 16 vCPUs (AMD EPYC, Intel Xeon).", "levels of the glass in our DFT code, once with HSE06 and twice with dielectric-dependent PBE0, 6 runs (108 atoms): 195 to 563 s each on 16 vCPUs (AMD EPYC, Intel Xeon).", "melt and quench of the insulator on the channel with PET-MAD, 10 runs (239 atoms): 524 to 2,145 s each on 16 vCPUs (AMD EPYC, Intel Xeon).", "r²SCAN relaxation of the stack in our DFT code, 10 runs (239 atoms): 228 to 944 s each on 16 vCPUs (AMD EPYC, Intel Xeon)."]}